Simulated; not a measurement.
{"formula": "PdSeO3", "space_group": "P2_1/m", "property": "electric field gradients and quadrupole couplings", "method": {"name": "r²SCAN+rVV10", "program": "dft", "known_error": "In our tests on 74 crystals, 83 quadrupole couplings of various elements lay typically 10% from the measured ones, and within 25% four times in five, though small ones can be far off."}, "notes": ["The gradients are for atoms at rest. Vzz is the tensor's principal value of largest size. A coupling is the size of eQVzz/h, for the isotope's tabulated quadrupole moment Q (Stone, IAEA, INDC(NDS)-0833, 2021). A site's number counts its element's sites in the structure's order.", "The remaining notes are on the crystal's structure and ground state.", "In our tests on compounds of Rh, Ir, Pd, Pt or Au with oxygen or a halogen, the gap in r²SCAN+rVV10 was typically 30 to 50% narrower than HSE06's, which may itself be too wide."], "caution": "Some of these results are doubtful; see the notes after them.", "structure": {"cell": {"a": 3.87, "b": 6.385, "c": 6.112, "beta": 96.4}, "sites": [["Pd", "2a", 0, 0, 0], ["Se", "2e", 0.4376, 0.25, 0.6696], ["O", "2e", 0.2926, 0.25, 0.9411], ["O", "4f", 0.2965, 0.5395, 0.2901]], "relaxed_in": "r²SCAN+rVV10", "starting_structure": "a measured one from the Crystallography Open Database"}, "values": {"sites": {"Pd": {"Vzz_1e21_V_per_m2": null}, "Se": {"Vzz_1e21_V_per_m2": -36.1, "asymmetry": 0.2}, "O1": {"Vzz_1e21_V_per_m2": -10.4, "asymmetry": 0.99, "isotope": "17O", "quadrupole_coupling_size_MHz": 6.43, "highest_NQR_line_MHz": 1.7}, "O2": {"Vzz_1e21_V_per_m2": 13.6, "asymmetry": 0.53, "Vzz_axis": "at 12° to its shortest bond (to Se)", "isotope": "17O", "quadrupole_coupling_size_MHz": 8.4, "highest_NQR_line_MHz": 2.4}}}, "ground_state": {"method": "r²SCAN+rVV10", "program": "dft", "energy_above_hull_meV_per_atom": 5, "magnetic_order": "none"}, "notes_on_the_results": {"notes": ["In 10²¹ V/m², Vzz comes out as −16.6 (asymmetry 0.31) at Pd. That isn't given as a value, since it's what is left of large parts that cancel, on which our codes have disagreed.", "By Löwdin's projections, O1's p orbital along the axis of Vzz holds 1.80 electrons, and the two across it 1.53 each on average; O2's p orbital along the axis of Vzz holds 1.39 electrons, and the two across it 1.76 each on average. These counts move charge from anions to cations, so they compare only between sites with like neighbours, and to about 0.03 electron. They can explain a change of tens of percent in a gradient, but no smaller one.", "Where the asymmetry is near 1, Vzz's sign and axis say little."]}, "run_times": {"this_property": ["r²SCAN+rVV10 single point with electric field gradients (10 atoms, 240 k-points): 13 s on 4 vCPUs (AMD EPYC).", "r²SCAN+rVV10 single point (10 atoms, 240 k-points): 17 s on 4 vCPUs (AMD EPYC).", "Together these used 2.0 vCPU-minutes."]}}